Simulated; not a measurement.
{"formula": "Ni8Ir", "space_group": "I4/mmm", "property": "plasma frequency and Fermi velocity", "method": {"name": "r²SCAN", "program": "The DFT code and BoltzTraP2 26.3.1", "known_error": "In our tests on 28 metals, its plasma frequencies missed the measured ones by 13% in the median and were mostly too high, most of all in the magnets Fe and FeSn, at 1.7 and 2.6 times the measured."}, "notes": ["BoltzTraP2 interpolated the bands from 513 irreducible k-points. The sums over the Fermi surface are at 300 K, without spin–orbit coupling. The plasma frequency is Drude's, unscreened. All electrons are taken to have one mean free path λ, which isn't calculated. Correlations that make electrons heavier are left out.", "These are the figures of the magnetic order that is given, and can change much with that order.", "The remaining notes are on the crystal's structure and ground state.", "The magnetic orders were compared without spin–orbit coupling, which is strong on Ir, and can change which is lowest.", "r²SCAN can give a metal moments that are too large, or that the real one lacks, and can choose the wrong order."], "values": {"plasma_frequency_eV": 5.58, "rms_fermi_velocity_1e5_m_per_s": 3.7, "resistivity_times_mean_free_path_1e-16_ohm_m2": 8.01, "lowest_plasma_frequency_eV": 5.4, "highest_plasma_frequency_eV": 5.66, "resistivity_times_mean_free_path_along_best_axis_1e-16_ohm_m2": 7.77, "resistivity_times_mean_free_path_along_worst_axis_1e-16_ohm_m2": 8.13, "spin_polarisation_of_current_percent": 58}, "structure": {"cell": {"a": 7.481, "c": 3.551}, "sites": [["Ni", "8h", 0.3318, 0.3318, 0], ["Ni", "8i", 0.3359, 0, 0], ["Ir", "2a", 0, 0, 0]], "relaxed_in": "r²SCAN", "starting_structure": "a calculated one from the Alexandria database"}, "ground_state": {"method": "r²SCAN", "program": "dft", "energy_above_hull_meV_per_atom": 10, "magnetic_order": "ferromagnetic"}, "notes_on_the_results": {"notes": ["The plasma frequency is 5.66 eV in the ab plane and 5.40 along c, with a root mean square of 5.58.", "The resistivity times λ is 8.13 × 10⁻¹⁶ Ω m² in the ab plane and 7.77 along c, with a harmonic mean of 8.01.", "The mean plasma frequency is 4.95 eV for the majority spin and 2.57 eV for the minority spin, which add in squares. In these sums the two spins have 0.15 and 0.81 states per eV and atom, with root-mean-square velocities of 8.24 and 1.86 × 10⁵ m/s. With one relaxation time, the current's spin polarisation is 58%, in favour of the majority spin."]}, "run_times": {"this_property": ["r²SCAN single point with band energies, 6 runs (9 atoms, 1,029 k-points, spin-polarised): from 14 s (bands at 110 k-points) to 23 s (bands at 320 k-points) on 16 vCPUs (AMD EPYC), summing to 1.9 min.", "BoltzTraP2, band interpolation and Boltzmann transport, 3 runs (9 atoms): from 37 s (21 bands, 513 irreducible k-points) to 46 s (21 bands, 210 irreducible k-points) on 4 vCPUs (Intel Xeon), summing to 2.1 min.", "Together these used 38 vCPU-minutes."]}}